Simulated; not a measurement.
{"formula": "Cu3VS4", "space_group": "P-43m", "property": "vacancy", "of": {"defect": "S vacancy", "charge": 0}, "method": {"name": "r²SCAN supercell, relaxed in a fixed cell", "program": "dft", "known_error": "In 25 pure metals the vacancy's energy was 0.3 eV from the measured one on average and up to 1.1 eV off, and five vacancies other than O's in compounds with a gap were 0.2 to 1.1 eV too low; no alloy or metallic compound was checked, and of magnetic compounds only two oxides, whose O vacancies were 0.3 and 0.9 eV too high."}, "notes": ["It is in a supercell of 64 atoms that repeats every 10.8 Å.", "In the compound the chemical potential of S is at most its element's, and wherever it is lower, the vacancy costs less by as much.", "Only the neutral defect was calculated, though in a crystal with a gap a charged one may cost less.", "The remaining notes are on the crystal's structure and ground state.", "r²SCAN puts Cu's and Ag's filled d levels too high, so such a compound's gap is typically 0.6 to 1.1 eV too narrow, and can close."], "structure": {"cell": {"a": 5.375}, "sites": [["Cu", "3c", 0, 0.5, 0.5], ["V", "1b", 0.5, 0.5, 0.5], ["S", "4e", 0.2632, 0.2632, 0.2632]], "relaxed_in": "r²SCAN", "starting_structure": "a measured one from the Crystallography Open Database"}, "values": {"formation_energy_with_its_atom_put_in_its_element_eV": 3.63, "the_same_with_no_atom_moved_eV": 3.87, "element_as": "orthorhombic S₈ (space group Fddd)", "change_of_net_moment_muB": 0.0}, "ground_state": {"method": "r²SCAN", "program": "dft", "energy_above_hull_meV_per_atom": 0, "magnetic_order": "none"}, "notes_on_the_results": {"notes": ["Relaxing moves the nearest atoms: 1 V by 0.23 Å outwards; 3 Cu by 0.03 Å outwards.", "The crystal's gap in r²SCAN is 1.19 eV, and the vacancy leaves no level deep in it, and no free electrons or holes. Its filled levels lie in the valence band or near it, so any electrons that it frees lie that low, which doesn't rule out a deep donor.", "A learned potential (PET-OMat) gave DFT its first guess, and found no other low minimum by pushing the atoms around this vacancy."]}, "run_times": {"this_property": ["The learned potential PET-OMat, relaxations of a supercell with a vacancy (63 atoms, 1 defect position): 56 s on 16 vCPUs (AMD EPYC).", "r²SCAN relaxation in a fixed cell, 2 runs (4 k-points): 13 s (64 atoms, 4 steps) and 15 s (63 atoms, 6 steps) on 16 vCPUs (AMD EPYC).", "r²SCAN single point, 5 runs: from 4 s (8 atoms, 6×6×6 k-mesh) to 82 s (63 atoms, 4 k-points, spin-polarised) on 4 vCPUs (AMD EPYC), summing to 3.2 min.", "r²SCAN single point (63 atoms, 3×3×3 k-mesh): 33 s on 16 vCPUs (AMD EPYC).", "Together these used 44 vCPU-minutes.", "Its runs, timed or not, include those on the perfect crystal, but not any shared ones behind its element's energy."]}}